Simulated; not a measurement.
{"formula": "CsY(SeO4)2", "space_group": "P-3m1", "property": "point defect", "of": {"defect": "F on O's site", "site": ["O", "2d", "1/3", "2/3", 0.0866]}, "method": {"name": "r²SCAN supercell at one k-point, searched from several starting structures in PBEsol, corrected for its size, and set against HSE06's band edges", "program": "VASP 6.6.1, with our DFT code for the band edges and the permittivity, and pydefect 0.10.1 for the correction", "known_error": "Twenty donors' levels were 0.15 eV from measured ones on average, but the seven deeper than 0.1 eV were 0.4 off and the worst 1.4, and localised holes were up to 0.8 eV too deep; formation energies were 0.5 eV off for Schottky and Frenkel pairs, nearly all in halides, and a like calculation of neutral oxygen vacancies was 0.8 eV off."}, "notes": ["Charges from +1 to −1 were calculated, in a supercell of 48 atoms whose images lie 10.3 Å apart. There, at one mean-value k-point, away from Γ, VASP relaxed twelve defect structures with PBEsol, and then, with r²SCAN, the best at each charge that the defect held. A relaxation stops, often at its first step in the second functional, once it is predicted to gain under 4 meV more in the first or 8 meV in the second, and that gain is counted. One that runs out of steps may have up to 50 meV left. The size correction (after Kumagai and Oba) uses a static permittivity of 5.4 to 6.9 by axis. Of two sites it is on the one that is lowest at a charge of +1, by 0.27 eV in PBEsol. Its other charges were started only there, and on another site its levels may differ.", "The remaining notes are on the crystal's structure and ground state.", "The gap in r²SCAN is typically 20 to 30% too narrow, by our tests."], "caution": "Some of these results are doubtful; see the notes after them.", "values": {"host_band_gap_eV": 6.16, "stable_charges": [1, 0, -1], "transition_levels": [{"charges": "+1/0", "above_valence_band_eV": null, "below_conduction_band_eV": null}, {"charges": "0/-1", "above_valence_band_eV": 3.48, "below_conduction_band_eV": 2.68, "kind": "hole localised at the defect"}], "formation_energy_with_fermi_level_at_valence_band_top_eV": {"+1": -1.16, "0": 1.11, "-1": 4.59}, "formation_energy_with_fermi_level_in_mid_gap_eV": 1.11, "growth_for_these_energies": {"chemical_potentials_from_elements_at_0_K_eV": {"F": -2.59, "O": -0.41}, "in_equilibrium_with": ["solid Cs₂SeO₄ from the Materials Project", "solid SeO₂ from the Materials Project", "solid Y₂(SeO₃)₃ (structure by analogy)", "solid Y₃(SeO₃)₄F (structure by analogy)"]}, "unpaired_electrons": {"+1": 0, "0": 1, "-1": 0}}, "structure": {"cell": {"a": 5.701, "c": 8.629}, "sites": [["Cs", "1a", 0, 0, 0], ["Y", "1b", 0, 0, 0.5], ["Se", "2d", "1/3", "2/3", 0.2735], ["O", "2d", "1/3", "2/3", 0.0866], ["O", "6i", 0.1773, 0.8227, 0.3408]], "relaxed_in": "r²SCAN", "starting_structure": "a calculated one from the Open Quantum Materials Database"}, "ground_state": {"method": "r²SCAN", "program": "our DFT code", "energy_above_hull_meV_per_atom": 9, "magnetic_order": "none"}, "notes_on_the_results": {"notes": ["The perfect crystal gains by a distortion that a defect or a carrier set off in another calculation, so it is probably unstable at 0 K, and these numbers are for the undistorted form.", "Aligned by the mean electrostatic potential, HSE06's valence-band top lies 0.85 eV below r²SCAN's, and its conduction-band bottom 0.44 eV above r²SCAN's, whose gap is 4.86 eV with the supercell's settings. Unless it is said below, a deep level stays put while those edges move, so its depth changes by that edge's shift.", "The level (+1/0) isn't settled, since if the localised hole comes out too deep, it comes out too near the valence band. The crossing (+1/−1) doesn't depend on that, and lies 2.88 eV above the valence-band top. At the level (0/−1) the hole is localised on and around one F (one with 1 Se neighbour). Its energy is taken from the orbital that it empties, in the distorted cell with that orbital filled, since r²SCAN would spread it out, and moves with the valence-band top from r²SCAN to HSE06. In our tests holes that spread this far over their neighbours came out 0.2 to 0.3 eV too deep in a cell of the usual size.", "At a charge of +1, it has 1 Se at 1.74 Å, where O had 1 Se at 1.61 Å. At a charge of −1, it has 1 Se at 2.41 Å and 2 Cs at 2.85 Å, where O had 1 Se at 1.61 Å, and lies 0.8 Å off the site, and one O atom has moved 0.9 Å away from the defect's site. At a charge of 0 the defect has the localised hole. 30% of its orbital is on one F, with 26% on one Se and 37% in all on three O nearby. The F's bond to Se, of 2.41 Å, shortens by 0.35 Å.", "By these energies the crystal can't form from O₂ at 1000 K and 1 bar (−1.10 eV for O), so the growth that needs the least of that gas is taken, whether or not it is the best.", "The following capture's numbers are only for information, and aren't settled, since the carrier is loosely trapped, and in GaN such a one's emission came out 0.8 eV too low. At a charge of 0 the defect can capture an electron from the conduction-band bottom, which frees 2.68 eV. The atoms then move, by 5.1 amu^½ Å in mass-weighted distance, and give 1.57 eV to phonons, so the emission peaks at 1.10 eV. Of that relaxation, 0.46 eV is the correction for the cell's size, mostly for the ions' polarisation beyond it. The motion and its forces are only those within the cell. By the forces that set off that motion, the phonons' mean energy is 68 meV, and so the Huang–Rhys factor is 23. That makes the band 0.77 eV wide at half its height in the cold, and 0.83 eV at 300 K. The two states' parabolas cross 0.19 eV up, which is the classical barrier to capture without light. Any error in HSE06's gap passes into these energies.", "At a charge of +1 at least one starting structure didn't settle, or rearranged the whole cell, and is left out.", "By this method a hole also traps itself in the perfect crystal, by 1.25 eV, so no more than the rest of its depth binds it to the defect.", "These numbers aren't settled, and are only for information. Counted from the valence-band top, the runs put the level (+1/0) at 2.27 eV.", "With the Fermi level less than 1.16 eV above the valence-band top, or less than 1.56 eV below the conduction-band bottom, its energy is below zero, so it would form until it had pushed the Fermi level back.", "The charge 0 may not be stable, since its hole moves with a band edge that may lie far beyond HSE06's. Only the nearest neighbours are listed, so longer bonds may be left out. HSE06 often makes so wide a gap too narrow, by a few tenths of an eV or, in the widest, by over 2 eV, so levels may lie further from one edge or both than is given, and one just inside the true gap may be missed. The edges' error also passes into the formation energies of charged states, and of those with a shallow or localised carrier.", "The remaining notes are on the crystal's structure and ground state.", "The crystal lies 9 meV per atom above another structure of this formula, one from Alexandria in space group P-3."]}, "run_times": {"this_property": ["Our DFT code, r²SCAN single point (12 atoms, 48 k-points): 8 s on 4 vCPUs (Intel Xeon).", "Our DFT code, HSE06 single point with band energies (12 atoms, 36 k-points, bands at 2 k-points): 37 s on 16 vCPUs (Intel Xeon).", "Our DFT code, r²SCAN single point with band energies (12 atoms, 100 k-points, bands at 4 k-points): 11 s on 4 vCPUs (Intel Xeon).", "Our DFT code, r²SCAN DFPT Γ-point phonons, permittivity and Born charges with their ground state (12 atoms, 48 k-points, further k-points of its own for the field's response): 26 s on 16 vCPUs (Intel Xeon).", "pydefect, finite-size charge corrections, 16 runs: 2 to 3 s each on 4 vCPUs (AMD EPYC), summing to 40 s.", "Its runs, timed or not, include those on the perfect crystal, and any on an element, but not those behind its hull of competing phases."]}}